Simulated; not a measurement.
{"formula": "Ca2Ni4RhGe3", "space_group": "P-4m2", "property": "magnetic ground state among collinear orders", "method": {"name": "r²SCAN", "program": "dft", "known_error": "On metals with no moment on V to Ni or in an f shell in our tests, it told rightly whether a magnet has a net moment or is an antiferromagnet in 4 of 7, gave moments to 7 of 18 that have no magnetic order, and made weak magnets' moments several times too large. Its competing phases and elements may have used any of our builds. Put on one zero, their energies agreed within 0.13 meV per atom in nine of ten, but about one magnetic run in fifty ended in another state."}, "notes": ["The moments are spins alone, and a site's is that within a sphere whose radius is about 0.4 of its atom's shortest bond.", "A label such as Ni1 counts that element's sites, in the structure's order.", "Moments that are too large can reverse the polarisation's sign, as they do in iron.", "In our tests r²SCAN made most magnetic metals' net moments too large, a few by over half. A weak moment can be several times too large, and even a large one may not be real."], "caution": "Some of these results are doubtful; see the notes after them.", "values": {"magnetic_order": "ferromagnetic", "kind_of_order_is_decided_in_this_method": false, "net_moment_μB_per_formula_unit": 0.61, "magnetisation_T": 0.044, "site_moments_μB": {"Ni1": 0.04, "Ni3": 0.17, "Rh": 0.22}, "spin_polarisation_at_fermi_level_percent": -2, "list_of_orders": [{"order": "parallel spins (0.1 μB on Ni)", "energy_meV_per_magnetic_atom": 0}, {"order": "no moments", "energy_meV_per_magnetic_atom": 2.9}]}, "structure": {"cell": {"a": 4.003, "c": 9.958}, "sites": [["Ca", "2g", 0, 0.5, 0.2501], ["Ni", "1a", 0, 0, 0], ["Ni", "1b", 0.5, 0.5, 0], ["Ni", "2g", 0, 0.5, 0.6381], ["Rh", "1c", 0.5, 0.5, 0.5], ["Ge", "1d", 0, 0, 0.5], ["Ge", "2g", 0, 0.5, 0.8735]], "relaxed_in": "r²SCAN", "starting_structure": "a calculated one from the Alexandria database"}, "ground_state": {"method": "r²SCAN", "program": "dft", "energy_above_hull_meV_per_atom": 89}, "notes_on_the_results": {"notes": ["By their coarse meshes of k-points, the list's energies can be several meV off.", "The polarisation is averaged over about 0.1 eV, and is negative since it favours the minority spin.", "The magnetic order is undecided, since the lowest states are too close to rank with confidence. One of them has no moments, and the values are for another. DFT often gives a metal weak moments that the real one lacks, so this one's may not be real.", "This is the lowest state found from eight collinear starts. The list's distances and energies, per magnetic atom, are from rougher runs with fewer k-points, on the structure relaxed from parallel spins. With the two compared states relaxed and with the full k-points, the best other state lies 1.1 meV per magnetic atom higher. The atoms that count as magnetic here are half of the Ni and all of the Rh."]}}